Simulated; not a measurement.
{"formula": "CsAuF4", "space_group": "Immm", "property": "Mössbauer parameters", "of": {"nucleus": "197Au"}, "method": {"name": "r²SCAN", "program": "dft", "known_error": "Those of linear gold(I) were 11 to 38% too small, and those of square-planar gold(III) up to 1.9 mm/s off, most of all where the measured one is near zero."}, "notes": ["Spin–orbit coupling is left out, which can move the gradients at and beside Au. In our tests it moved some heavy elements' by next to nothing, and Bi's in Bi₂Se₃ by over half.", "The remaining notes are on the crystal's structure and ground state.", "In our tests on compounds of Rh, Ir, Pd, Pt or Au with oxygen or a halogen, the gap in r²SCAN was typically 30 to 50% narrower than HSE06's, which may itself be too wide.", "With spin–orbit coupling a gap in r²SCAN is usually too narrow, so it needn't be nearer the real one than the gap without."], "structure": {"cell": {"a": 5.384, "b": 6.64, "c": 12.676}, "sites": [["Cs", "4i", 0, 0, 0.2162], ["Au", "2b", 0, 0.5, 0.5], ["Au", "2d", 0.5, 0, 0.5], ["F", "4g", 0, 0.2095, 0], ["F", "4j", 0.5, 0, 0.3472], ["F", "8l", 0, 0.2983, 0.3899]], "relaxed_in": "r²SCAN", "starting_structure": "a calculated one from the Materials Project"}, "values": {"sites": {"Au1": {"isomer_shift_mm_per_s": null, "quadrupole_splitting_mm_per_s": -1.77, "Vzz_1e21_V_per_m2": -16.6, "asymmetry": 0.22, "Vzz_axis": "along a"}, "Au2": {"isomer_shift_mm_per_s": null, "quadrupole_splitting_mm_per_s": -1.34, "Vzz_1e21_V_per_m2": -12.5, "asymmetry": 0.2, "Vzz_axis": "along a"}}}, "ground_state": {"method": "r²SCAN", "program": "dft", "energy_above_hull_meV_per_atom": 0, "magnetic_order": "none"}, "notes_on_the_results": {"notes": ["The parameters are for atoms at rest. Velocities are for the γ ray of 77.3 keV. The splitting has the sign of eQVzz, for the ground level's tabulated quadrupole moment Q of +547 mb (Stone, IAEA, INDC(NDS)-0833, 2021). A site's number counts its element's sites in the structure's order.", "At Au1 the isomer shift comes out as −0.36 mm/s.", "At Au2 the isomer shift comes out as −0.17 mm/s.", "By Löwdin's projections in the DFT code, Au1's d orbitals hold 8.82 electrons, and dxy + dx²−y² − (dxz + dyz)/2 − dz² is −0.88, with z along the axis of Vzz; Au2's d orbitals hold 8.83 electrons, and dxy + dx²−y² − (dxz + dyz)/2 − dz² is −0.88, with z along the axis of Vzz. These counts move charge from anions to cations, so they compare only between sites with like neighbours, and to about 0.03 electron. A positive imbalance makes Vzz more positive, but uneven p orbitals, which aren't counted, often outweigh it.", "The isomer shift is against a source in Pt, from the density at the nucleus by a straight line that is fitted to the measured shifts of 12 sites. It misses those by nearly a fifth of their range, so the shift isn't given as a value."]}, "run_times": {"this_property": ["r²SCAN single point with electric field gradients (12 atoms, 160 k-points): 36 s on 4 vCPUs (Intel Xeon).", "r²SCAN single point (12 atoms, 160 k-points): 15 s on 4 vCPUs (AMD EPYC).", "Together these used 3.4 vCPU-minutes."]}}